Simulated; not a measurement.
{"formula": "Cu6Zn3As4S12", "space_group": "R3", "property": "point defect", "of": {"defect": "Zn on Cu's site", "site": ["Cu", "9b", 0.037, 0.592, 0]}, "method": {"name": "r²SCAN supercell at one k-point, searched from several starting structures in PBEsol, corrected for its size, and set against HSE06's band edges", "program": "VASP 6.6.1, with our DFT code for the band edges and the permittivity, and pydefect 0.10.1 for the correction", "known_error": "This sort of defect wasn't checked systematically, but donors' levels deeper than 0.1 eV were 0.4 eV from measured ones on average, and anion vacancies' 0.6 eV; formation energies were 0.5 eV off for Schottky and Frenkel pairs, nearly all in halides, and a like calculation of neutral oxygen vacancies was 0.8 eV off."}, "notes": ["Charges from +1 to −1 were calculated, in a supercell of 50 atoms whose images lie 9.9 Å apart. There, at one mean-value k-point, away from Γ, VASP relaxed twelve defect structures with PBEsol, and then, with r²SCAN, the best at each charge that the defect held. A relaxation stops, often at its first step in the second functional, once it is predicted to gain under 4 meV more in the first or 8 meV in the second, and that gain is counted. One that runs out of steps may have up to 50 meV left. The size correction (after Kumagai and Oba) uses a static permittivity of 12.1 to 12.3 by axis. Of two sites it is on the one that is lowest at a charge of +1, by 0.02 eV in PBEsol. Its other charges were started only there, and on another site its levels may differ.", "Only the nearest neighbours are listed, so longer bonds may be left out.", "The remaining notes are on the crystal's structure and ground state.", "r²SCAN puts Cu's and Ag's filled d levels too high, so such a compound's gap is typically 0.6 to 1.1 eV too narrow, and can close."], "caution": "Some of these results are doubtful; see the notes after them.", "structure": {"cell": {"a": 13.43, "c": 9.141}, "sites": [["Cu", "9b", 0.037, 0.592, 0], ["Cu", "9b", 0.0526, 0.1674, 0.6776], ["Zn", "9b", 0.1067, 0.3584, 0.9963], ["As", "3a", 0, 0, 0.3121], ["As", "9b", 0.1629, 0.1168, 0.9969], ["S", "9b", 0.0311, 0.5977, 0.7501], ["S", "9b", 0.0453, 0.1694, 0.4274], ["S", "9b", 0.1052, 0.3551, 0.7393], ["S", "9b", 0.1921, 0.1317, 0.7541]], "relaxed_in": "r²SCAN", "starting_structure": "a calculated one from the Materials Cloud three-dimensional crystals database, as copied in the data set Massive Atomic Diversity"}, "values": {"host_band_gap_eV": 1.64, "stable_charges": [1, -1], "further_charges_may_be_stable": true, "transition_levels": [{"charges": "+1/-1", "above_valence_band_eV": 0.98, "below_conduction_band_eV": 0.66}], "formation_energy_with_fermi_level_at_valence_band_top_eV": {"+1": 0.11, "0": 1.11, "-1": 2.07}, "formation_energy_with_fermi_level_in_mid_gap_eV": 0.93, "growth_for_these_energies": {"favours_the_defect": "most", "chemical_potentials_from_elements_at_0_K_eV": {"Zn": -1.63, "Cu": -0.45}, "in_equilibrium_with": ["the phases into which the crystal would decompose, in its place", "elemental As", "solid As₄S₄ from the Materials Project", "solid ZnS from the Materials Project", "solid Cu₉As₄S₁₂ (structure by analogy)"]}, "capture_of_a_carrier": {"charge_before": -1, "captures": "hole", "zero_phonon_line_eV": 0.96, "relaxation_energy_eV": 0.28, "mean_phonon_energy_meV": 21, "huang_rhys_factor": 13.4, "classical_barrier_to_nonradiative_capture_eV": 0.4, "emission_peak_if_radiative_eV": 0.68, "emission_width_at_300_K_eV": 0.29}}, "ground_state": {"method": "r²SCAN", "program": "our DFT code", "energy_above_hull_meV_per_atom": 32, "magnetic_order": "none"}, "notes_on_the_results": {"notes": ["Aligned by the mean electrostatic potential, HSE06's valence-band top lies 0.55 eV below r²SCAN's, and its conduction-band bottom 0.16 eV above r²SCAN's, whose gap is 0.93 eV with the supercell's settings. Unless it is said below, a deep level stays put while those edges move, so its depth changes by that edge's shift.", "The level (+1/−1) takes more than one electron at once, but there the charge 0 lies 0.02 eV higher, so near that a negative U isn't shown.", "At a charge of +1, it has 4 S at 2.33 to 2.36 Å, where Cu had 4 S at 2.29 Å. At a charge of −1, it has 4 S at 2.21 to 2.37 Å, where Cu had 4 S at 2.29 Å.", "These energies put the crystal 32 meV per atom above its competing phases of other formulas, so it is taken as level with them, which narrows the chemical potentials' range or fixes them.", "At a charge of −1 the defect can capture a hole from the valence-band top, which frees 0.96 eV. The atoms then move, by 3.2 amu^½ Å in mass-weighted distance, and give 0.28 eV to phonons, so the emission peaks at 0.68 eV. Of that relaxation, 0.03 eV is the correction for the cell's size, mostly for the ions' polarisation beyond it. The motion and its forces are only those within the cell. By the forces that set off that motion, the phonons' mean energy is 21 meV, and so the Huang–Rhys factor is 13. That makes the band 0.18 eV wide at half its height in the cold, and 0.29 eV at 300 K. The two states' parabolas cross 0.40 eV up, which is the classical barrier to capture without light. Any error in HSE06's gap passes into these energies. This capture is at the level (0/−1), 0.96 eV above the valence-band top and 0.68 eV below the conduction-band bottom. That isn't among the levels above, since the state at a charge of 0 misses being stable by 0.02 eV where it comes nearest. In that state, with one unpaired electron and 66% of the atoms' spin on two As and two S, it has 4 S at 2.24 to 2.36 Å, where Cu had 4 S at 2.29 Å. Stiff modes rule the phonons' mean energy, so the Huang–Rhys factor is a lower bound. In our tests in GaN, this method's emission peaks were 0.15 to 0.9 eV too low."]}, "run_times": {"this_property": ["Our DFT code, r²SCAN single point (25 atoms, 3×3×3 k-mesh): 21 s on 4 vCPUs (AMD EPYC).", "Our DFT code, HSE06 single point with band energies (25 atoms, 28 k-points, bands at 2 k-points): 4.5 min on 16 vCPUs (AMD EPYC).", "Our DFT code, r²SCAN single point with band energies (25 atoms, 54 k-points, bands at 4 k-points): 17 s on 16 vCPUs (AMD EPYC).", "Our DFT code, r²SCAN DFPT Γ-point phonons, permittivity and Born charges with their ground state (25 atoms, 4×4×4 k-mesh, further k-points of its own for the field's response): 6.5 min on 16 vCPUs (AMD EPYC).", "pydefect, finite-size charge corrections, 12 runs: 2 to 3 s each on 4 vCPUs (AMD EPYC), summing to 27 s.", "Its runs, timed or not, include those on the perfect crystal, and any on an element, but not those behind its hull of competing phases."]}}